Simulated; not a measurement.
{"formula": "Rh3Ir7", "space_group": "C2/m", "property": "optical response and colour of a metal", "method": {"name": "r²SCAN", "program": "dft", "known_error": "In our tests on 21 metals, its reflectance near 633 nm missed the measured one by 4 percentage points in the median, but by 19 to 28 in copper, TiN and AuAl₂, and in an earlier test by 38 in VN."}, "notes": ["The spectrum is that of independent particles, without local fields or spin–orbit coupling. The free electrons' damping isn't calculated, but taken as 0.1 eV. The transitions between bands are smeared by 0.1 eV, and their lifetimes, which would smooth peaks and dips, are left out.", "A reflectance is a flat surface's at normal incidence, and the colour is that of its mirror reflection in daylight. They and ε are means over polarisations. The film is free-standing and has that mean ε, and the sunlight is AM1.5G. The sphere is far smaller than the wavelength, and a value for a range is a mean over photon energy.", "The lowest plasmon is taken as the first energy at which ε₁ rises through zero with an ε₂ under 2, or under 5 if that zero is sharp."], "values": {"unscreened_plasma_energy_of_free_electrons_eV": 8.78, "least_unscreened_plasma_energy_over_polarisations_eV": 8.04, "polarisation_of_plasmon_and_onset": "in the direction in which the crystal conducts best", "lowest_plasmon_eV": null, "interband_onset_eV": null, "reflectance_percent": {"450 nm": 77, "550 nm": 77, "633 nm": 77, "650 nm": 77}, "permittivity_at_633_nm": {"ε1": -27, "ε2": 39}, "interband_ε2": {"0.5 eV": 121, "0.75 eV": 70, "1 eV": 51, "1.25 eV": 43, "1.5 eV": 40, "2 eV": 38, "3 eV": 17, "5 eV": 4.5}, "plasmonic_quality_−ε1/ε2_at_633_nm": 0.68, "colour_CIELAB": {"L*": 90, "a*": -1, "b*": 0, "C*": 1}, "sunlight_absorbed_by_an_opaque_piece_percent": 19, "daylight_through_a_10_nm_film_percent": 8, "width_of_hyperbolic_range_eV": 0.0, "absorption_of_a_small_sphere_in_water_um2_per_um3": {"400 to 700 nm": 6.5, "700 to 1350 nm": 1.8}, "mean_interband_ε2_from_800_to_2500_nm": 59}, "structure": {"cell": {"a": 13.809, "b": 3.83, "c": 5.417, "beta": 101.25}, "sites": [["Rh", "2a", 0, 0, 0], ["Rh", "4i", 0.1988, 0, 0.5996], ["Ir", "2c", 0, 0, 0.5], ["Ir", "4i", 0.2004, 0, 0.0998], ["Ir", "4i", 0.399, 0, 0.1993], ["Ir", "4i", 0.4006, 0, 0.7008]], "relaxed_in": "r²SCAN", "starting_structure": "a calculated one from the Alexandria database"}, "ground_state": {"method": "r²SCAN", "program": "dft", "energy_above_hull_meV_per_atom": 10, "magnetic_order": "none"}, "notes_on_the_results": {"notes": ["The free electrons' plasma energy is 8.78 eV (9.3 at 4° from c, 9.0 along b and 8.0 nearly perpendicular to the bc plane). The plasmon is given for light polarised in the direction in which the crystal conducts best. That polarisation's ε₁ first rises through zero at 8.77 eV, but with an ε₂ of 2.8 that is too damped to count as a plasmon. With such a loss a zero counts only if its width is under a fifth of its energy, and this one's width is 3.83 eV. That polarisation has no plasmon up to 24 eV.", "For light polarised in the direction in which the crystal conducts best, the ε₂ of the transitions between bands is already over 1 at 0.3 eV, the lowest energy that is looked at, so no onset is given.", "The absorption of a small sphere of it in water has no strong, clear peak between 0.5 and 5 eV, but rises to 47 μm² per μm³ by 5 eV. The sphere's plasmon needs ε₁ near −3.5 and a small ε₂."]}, "run_times": {"this_property": ["r²SCAN single point with independent-particle optics (10 atoms, 540 k-points, 270-point k-mesh for the optics, 183 bands, k·p interpolation between the k-points): 1.8 min on 16 vCPUs (AMD EPYC)."]}}